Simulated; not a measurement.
{"formula": "SrAuAl3", "space_group": "I4mm", "property": "optical response and colour of a metal", "method": {"name": "r²SCAN", "program": "dft", "known_error": "In our tests on 21 metals, its reflectance near 633 nm missed the measured one by 4 percentage points in the median, but by 19 to 28 in copper, TiN and AuAl₂, and in an earlier test by 38 in VN."}, "notes": ["The spectrum is that of independent particles, without local fields or spin–orbit coupling. The free electrons' damping isn't calculated, but taken as 0.1 eV. The transitions between bands are smeared by 0.1 eV, and their lifetimes, which would smooth peaks and dips, are left out.", "A reflectance is a flat surface's at normal incidence, and the colour is that of its mirror reflection in daylight. They and ε are means over polarisations. The film is free-standing and has that mean ε, and the sunlight is AM1.5G. The sphere is far smaller than the wavelength, and a value for a range is a mean over photon energy. The dip is the lowest clear local minimum from 390 to 750 nm, and its place is only rough.", "r²SCAN puts the filled d bands of Au too high, so any transitions from them begin too low, in a true metal by some tenths of an eV.", "The lowest plasmon is taken as the first energy at which ε₁ rises through zero with an ε₂ under 2, or under 5 if that zero is sharp. The strongest peak of energy loss can lie far higher. Over 8 eV ε₁ often grazes zero, so the plasmon can be many eV wide, and another zero could have counted. Its energy hasn't been tested against measurement."], "values": {"unscreened_plasma_energy_of_free_electrons_eV": 5.46, "least_unscreened_plasma_energy_over_polarisations_eV": 5.34, "polarisation_of_plasmon_and_onset": "none, as they are those of the mean ε", "lowest_plasmon_eV": 12.64, "interband_onset_eV": null, "reflectance_percent": {"450 nm": 55, "550 nm": 59, "633 nm": 59, "650 nm": 58}, "permittivity_at_633_nm": {"ε1": -6.0, "ε2": 21}, "dip_in_reflectance": {"wavelength_nm": 480, "reflectance_percent": 52}, "interband_ε2": {"0.5 eV": 32, "0.75 eV": 26, "1 eV": 25, "1.25 eV": 25, "1.5 eV": 23, "2 eV": 20, "3 eV": 13, "5 eV": 4.2}, "plasmonic_quality_−ε1/ε2_at_633_nm": 0.29, "colour_CIELAB": {"L*": 81, "a*": 0, "b*": 4, "C*": 4}, "sunlight_absorbed_by_an_opaque_piece_percent": 38, "daylight_through_a_10_nm_film_percent": 26, "width_of_hyperbolic_range_eV": 0.0, "absorption_of_a_small_sphere_in_water_um2_per_um3": {"400 to 700 nm": 16, "700 to 1350 nm": 6.0}, "mean_interband_ε2_from_800_to_2500_nm": 25}, "structure": {"cell": {"a": 4.349, "c": 11.316}, "sites": [["Sr", "2a", 0, 0, 0], ["Au", "2a", 0, 0, 0.3804], ["Al", "2a", 0, 0, 0.6086], ["Al", "4b", 0, 0.5, 0.2522]], "relaxed_in": "r²SCAN", "starting_structure": "a calculated one, made by putting other elements into a structure from the Materials Project or the Crystallography Open Database and relaxing it with the learned potential PET-OMat"}, "ground_state": {"method": "r²SCAN", "program": "dft", "energy_above_hull_meV_per_atom": 0, "magnetic_order": "none"}, "notes_on_the_results": {"notes": ["The free electrons' plasma energy is 5.46 eV (5.5 across c and 5.3 along c). With the transitions between bands, the lowest plasmon lies at 12.64 eV, where the mean ε₁ rises through zero and ε₂, with the free electrons' part, is 0.64.", "The mean ε₂ of the transitions between bands is already over 1 at 0.3 eV, the lowest energy that is looked at, so no onset is given. A clear window, in which it stays under 1 just above the plasmon, is looked for only where the plasmon lies under 5 eV.", "At 633 nm, by axis, ε is −11 + 24i across c and 3.5 + 14i along c. Depending on the polarisation, it reflects 66% across c and 44% along c, a contrast of 22 points.", "The absorption of a small sphere of it in water has no strong, clear peak between 0.5 and 5 eV, but rises to 127 μm² per μm³ by 5 eV. The sphere's plasmon needs ε₁ near −3.5 and a small ε₂.", "From 1.78 eV to 2.63 eV, ε₁ is negative for one polarisation and positive for another. But to count as hyperbolic it has to be larger in size than ε₂ in both, and no such range is 0.05 eV wide. Within that stretch it comes nearest at 1.93 eV, where ε is −11 + 25i across c and 3.4 + 13i along c."]}, "run_times": {"this_property": ["r²SCAN single point with independent-particle optics (5 atoms, 576 k-points, 36 empty bands): 5.1 min on 4 vCPUs (AMD EPYC)."]}}